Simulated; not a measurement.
{"formula": "HfTiO4", "space_group": "I-4m2", "property": "relaxed structure and formation energy", "method": {"name": "r²SCAN", "program": "dft", "known_error": "On oxides and halides in our tests, it missed measured formation enthalpies by 0.07 eV per atom and volumes by 1% on average. Its competing phases and elements may have used any of our builds. Put on one zero, their energies agreed within 0.13 meV per atom in nine of ten, but about one magnetic run in fifty ended in another state."}, "notes": ["The values with spin–orbit coupling rest on a further run, with no atom moved. All the others leave it out.", "The hull is built from a list of measured and predicted phases of these elements, in the same method. Most of those were relaxed by a learned potential and then loosely by DFT, which in a few left the potential's cell as it was.", "In our tests the cohesive energies of 22 transition metals missed by 0.4 eV per atom on average, and a compound carries its elements' errors in proportion.", "A label such as O1 counts that element's sites, in the structure's order.", "The formation energy is relative to hcp Hf, ω-Ti (lower in r²SCAN than its usual form) and O₂ molecules.", "The gap in r²SCAN is typically 20 to 30% too narrow, by our tests."], "caution": "Some of these results are doubtful; see the notes after them.", "values": {"formation_energy_eV_per_atom": -3.518, "energy_above_hull_meV_per_atom": 46, "cohesive_energy_eV_per_atom": 7.25, "band_gap_eV": 2.63, "gap_is_direct": false, "least_direct_gap_eV": 2.92, "density_g_per_cm3": 6.33, "volume_Å3_per_atom": 12.7, "magnetic_order": "none", "formation_energy_with_spin_orbit_eV_per_atom": -3.517, "band_gap_with_spin_orbit_eV": 2.63, "least_direct_gap_with_spin_orbit_eV": 2.9, "dimensions_of_bonding": 3, "is_polar": false, "nearest_neighbours_Å": {"Ti–O": 1.97, "Hf–O": 2.02}, "neighbours": {"Hf": "6 O (4 at 2.02 and 2 at 2.15 Å)", "Ti": "6 O (2 at 1.97 and 4 at 1.98 Å) [TiO₆ octahedron, angles 79 to 101°]", "O1": "2 Ti at 1.98 Å and 1 Hf at 2.15 Å", "O2": "1 Ti at 1.97 Å and 2 Hf at 2.02 Å"}, "shortest_distances_of_other_pairs_Å": {"Hf–Ti": 3.18, "Hf–Hf": 3.89, "Ti–Ti": 3.89}, "lowest_mixture_of_other_formulas": [{"formula": "HfO2", "space_group": "P2_1/c", "share_of_atoms": 0.5, "formation_energy_eV_per_atom": -3.802, "structure_is_from": "the Materials Project"}, {"formula": "TiO2", "space_group": "I4_1/amd", "share_of_atoms": 0.5, "formation_energy_eV_per_atom": -3.326, "structure_is_from": "the Materials Project"}], "energy_above_that_mixture_meV_per_atom": 46}, "measured": ["Measured on HfTiO4 (Pbcn): density 7.21 g/cm³.", "Measured on HfTiO4 (orthorhombic alpha-PbO2 type, disordered, Pbcn): formation enthalpy -3.513 eV/atom (powder, 298 K, oxide-melt solution calorimetry with tabulated oxide enthalpies).", "Measured on HfTiO4 (orthorhombic alpha-PbO2 type, disordered, Pbcn): formation enthalpy -2034 kJ/mol, or -3.513 eV/atom (powder, 298 K, oxide-melt solution calorimetry with tabulated oxide enthalpies).", "Measured on HfTiO4 (orthorhombic, Pbcn): optical gap 3.42 eV (nanostructure, nanocrystalline sputtered film, allowed indirect transition, optical transmission).", "Measured on HfTiO4 (orthorhombic, Pbcn): optical gap 3.42 eV (film, annealed, indirect allowed transition, XPS Hf:Ti 0.38:0.62, optical absorption).", "Measured on HfTiO4 (orthorhombic, Pbcn): optical gap 3.42 eV (film, as deposited, indirect allowed transition, XPS Hf:Ti 0.48:0.52, optical absorption)."], "structure": {"cell": {"a": 3.889, "c": 10.081}, "sites": [["Hf", "2a", 0, 0, 0], ["Ti", "2c", 0, 0.5, 0.25], ["O", "4e", 0, 0, 0.2131], ["O", "4f", 0, 0.5, 0.0546]], "relaxed_in": "r²SCAN", "before_relaxation": {"source": "a calculated one from the Open Quantum Materials Database", "space_group": "I-4m2", "cell": {"a": 3.91, "c": 9.846}, "sites": [["Hf", "2a", 0, 0, 0], ["Ti", "2c", 0, 0.5, 0.25], ["O", "4e", 0, 0, 0.2168], ["O", "4f", 0, 0.5, 0.0497]]}}, "notes_on_the_results": {"notes": ["A learned potential took the relaxation's first steps, and DFT finished it. Its relaxation looked for no distortion of lower symmetry, except any that an order of spins or orbitals brings. A separate calculation of its harmonic phonons, in the same method, gave an imaginary mode. That may mean that the crystal would distort at 0 K. These values are for the structure as given.", "Through its 6 O, Hf shares edges with 4 Ti, and corners with 4 Hf (Hf–O–Hf 148°). Through its 6 O, Ti shares edges with 4 Hf, and corners with 4 Ti (Ti–O–Ti 158°).", "Another structure of this formula, one from the Materials Project in space group P1, lies 17 meV per atom below the crystal. That structure has a formation energy of −3.535 eV per atom and 11.2 Å³ per atom, and is listed with 24 atoms in its primitive cell. On its own mesh of k-points, that structure's gap is 3.4 eV in r²SCAN.", "The TiO₂ in the mixture lies 14 meV per atom below its usual form, which is in space group P4_2/mnm (COD 9001681).", "No moments survive from a start with parallel spins.", "The band gap is indirect, from the zone-boundary point k = (0.5, 0.5, 0) to Γ. The least direct gap lies at the zone-boundary point k = (0, 0, 1). Here k is in the reciprocal axes of the conventional cell."]}, "run_times": {"relaxation_and_ground_state": ["The learned potential PET-MAD, first guess at the structure, which DFT may not use (6 atoms): 12 s on 4 vCPUs (AMD EPYC).", "r²SCAN single point, 3 runs (6 atoms): from 5 s (75 k-points) to 9 s (512 k-points) on 4 vCPUs (AMD EPYC), summing to 21 s.", "r²SCAN relaxation (6 atoms, 128 k-points, 6 steps): 8 s on 4 vCPUs (AMD EPYC).", "r²SCAN single point with band energies, 2 runs (6 atoms, 147 k-points): 6 s (bands at 17 k-points) and 9 s (bands at 87 k-points) on 4 vCPUs (AMD EPYC).", "r²SCAN+SOC single point with band energies (6 atoms, 75 k-points, bands at 10 k-points): 10 s on 4 vCPUs (AMD EPYC).", "Together these used 4.4 vCPU-minutes."]}}